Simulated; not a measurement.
{"formula": "BAs", "crystal": "BAs", "space_group": "F-43m", "property": "how much a point defect lowers the lattice thermal conductivity", "of": {"defect": "H on As's site", "site": "4c (0.25, 0.25, 0.25)", "charge": 1, "unpaired_electrons": 1, "masses_amu": {"H": 1.0, "As": 74.9}, "1e20_per_cm3_as_percent_of_the_atoms": 0.14}, "method": {"programs": "VASP 6.6.1, with our own scripts for the relaxations and force constants", "steps": ["The defect's spin and starting structure were taken from a separate search of ours in VASP, among several structures.", "The aim was to relax it in r²SCAN in supercells of 64 and 216 sites, and in HSE06 and PBEsol in 64, in a uniform background charge, and to take its force constants from moving the nearby atoms by ±0.02 Å, for its scattering of phonons. The runs have a cutoff of 420 eV and one k-point, away from Γ, but for r²SCAN's relaxation in the small supercell, which has 4 symmetric ones."], "sites_in_the_supercells": {"small": 64, "large": 216}}, "no_result": "Its force constants in r²SCAN, in the small supercell, leave one distortion unstable, but relaxing along that gained under 1 meV. So either its well is too flat for these force constants to resolve, or the single k-point has softened it, and no harmonic scattering rates can be given.", "structure": {"host": {"cell_in_Å": {"r²SCAN": {"a": 4.787}, "HSE06": {"a": 4.768}, "PBEsol": {"a": 4.778}}, "sites_in_r²SCAN": [["B", "4a", 0.0, 0.0, 0.0], ["As", "4c", 0.25, 0.25, 0.25]], "starting_structure": "a measured one from the Crystallography Open Database"}}, "notes": ["VASP prints its BRMIX warning once in a charged cell's first, rough run, since that starts from neutral atoms' density. That one is harmless."], "run_times": ["r²SCAN relaxation in VASP, 2 runs (64 atoms): 269 to 377 s each on 32 vCPUs (AMD EPYC).", "r²SCAN relaxation in VASP, 2 runs (64 atoms): 96 to 117 s each on 16 vCPUs (AMD EPYC).", "r²SCAN force constants in VASP, 2 runs (64 atoms): 617 to 2,725 s each on 16 vCPUs (Intel Xeon).", "the change in the force constants, and the supercell's stability: 1 s on 4 vCPUs (AMD EPYC)."]}